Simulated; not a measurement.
{"formula": "Hf2ZrB6", "space_group": "P6/mmm", "property": "Bader charges", "method": {"name": "r²SCAN, with Bader's analysis of the density", "program": "our DFT code", "known_error": "In our tests on over 100 crystals, our DFT code's and VASP's mean charges of an element differed by 0.01 e in the median, and by about 0.3 e at most, in perchlorates, where our DFT code's match a calculation with all the electrons."}, "notes": ["A Bader charge is not an oxidation state: in a salt it's usually smaller, and in an alloy it also counts how the atoms share the space.", "Our own script averages the atoms' charges, and gives any maximum of the density on a bond between two like atoms of a non-metal or metalloid to those atoms.", "Electrons between the atoms, as in an electride, count as an atom's unless the density has a maximum there.", "The values leave out spin–orbit coupling."], "values": {"mean_charges_e": {"Hf": 1.7, "Zr": 1.62, "B": -0.83}, "mean_basin_volumes_Å3": {"Hf": 11.5, "Zr": 11.9, "B": 9.2}}, "structure": {"cell": {"a": 3.147, "c": 10.51}, "sites": [["Hf", "2e", 0, 0, 0.3348], ["Zr", "1a", 0, 0, 0], ["B", "2d", "1/3", "2/3", 0.5], ["B", "4h", "1/3", "2/3", 0.17]], "relaxed_in": "r²SCAN", "starting_structure": "a calculated one, made by putting other elements into a structure from the Materials Project or the Crystallography Open Database and relaxing it with the learned potential PET-OMat"}, "ground_state": {"method": "r²SCAN", "program": "our DFT code", "energy_above_hull_meV_per_atom": 0, "magnetic_order": "none"}, "run_times": {"this_property": ["Our DFT code, r²SCAN single point with Bader charges (9 atoms, 1,280 k-points): 15 s on 4 vCPUs (AMD EPYC)."]}}